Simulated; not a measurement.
{"formula": "Sc(OH)Br2·5H2O", "space_group": "P-1", "property": "band gap under pressure", "method": {"name": "r²SCAN+rVV10, from cells of slightly less and more volume with the shape and atoms relaxed, at 0 K", "program": "dft", "known_error": "In our tests of r²SCAN on nine mostly stiff crystals without moments, the gap's dE/d ln V was on average 1.0 eV from the measured one and its dE/dP 7 meV per GPa, though a soft crystal's error per GPa can be many times that."}, "notes": ["Its molecules, chains or layers are only weakly bound to one another, so the modulus, and any slope per GPa, is rough.", "The remaining notes are on the crystal's structure and ground state.", "In a crystal of molecules, the gap in r²SCAN+rVV10 was typically 35 to 45% narrower than by G₀W₀ in our tests."], "caution": "Some of these results are doubtful; see the notes after them.", "values": {"gap_slope_with_pressure_meV_per_GPa": 13.6, "gap_slope_with_log_volume_eV": -0.25, "least_direct_gap_slope_with_log_volume_eV": -0.17, "hydrostatic_bulk_modulus_GPa": 18.7}, "structure": {"cell": {"a": 7.213, "b": 8.293, "c": 8.645, "alpha": 94.16, "beta": 114.64, "gamma": 102.91}, "sites": [["Sc", "2i", 0.1273, 0.1591, 0.1733], ["O", "2i", 0.0269, 0.8998, 0.0929], ["O", "2i", 0.0513, 0.9189, 0.6829], ["O", "2i", 0.0494, 0.6511, 0.8882], ["O", "2i", 0.2953, 0.3572, 0.41], ["O", "2i", 0.3709, 0.3275, 0.1223], ["O", "2i", 0.4037, 0.083, 0.3417], ["H", "2i", 0.0359, 0.5541, 0.8092], ["H", "2i", 0.0455, 0.8223, 0.1739], ["H", "2i", 0.0689, 0.8424, 0.6013], ["H", "2i", 0.1586, 0.0261, 0.7125], ["H", "2i", 0.1875, 0.6762, 0.9892], ["H", "2i", 0.2563, 0.4609, 0.4265], ["H", "2i", 0.3477, 0.3234, 0.5231], ["H", "2i", 0.3849, 0.3068, 0.0155], ["H", "2i", 0.4265, 0.4484, 0.1664], ["H", "2i", 0.4239, 0.9756, 0.3096], ["H", "2i", 0.4545, 0.8392, 0.5877], ["Br", "2i", 0.1169, 0.6826, 0.4084], ["Br", "2i", 0.4691, 0.2522, 0.7923]], "relaxed_in": "r²SCAN+rVV10", "starting_structure": "a measured one from the Crystallography Open Database"}, "ground_state": {"method": "r²SCAN+rVV10", "program": "dft", "energy_above_hull_meV_per_atom": 0, "band_gap_eV": 4.62, "magnetic_order": "none"}, "notes_on_the_results": {"notes": ["With 2% less and more volume (steps of 0.02 in ln V), and the shape and atoms relaxed, the pressure changes by +0.38 and −0.37 GPa, which is a bulk modulus of 18.7 GPa. Each 1% of volume changes a by 0.82%, b by 0.18% and c by 0.03%, and the angles too.", "The r²SCAN+rVV10 gap changes by +4 meV when squeezed and by −6 meV when stretched, so dE/d ln V is −0.25 eV and dE/dP is 13.6 meV per GPa.", "The least direct gap changes by +2 meV when squeezed and by −5 meV when stretched, so its dE/d ln V is −0.17 eV and its dE/dP is 9.3 meV per GPa. The two sides differ, so that slope is rough.", "A slope of under 1 eV in the volume is within the method's error, so even its sign is unsure."]}, "run_times": {"this_property": ["r²SCAN+rVV10 relaxation in a fixed cell, 11 runs (40 atoms, 96 k-points): from 17 s (1 step) to 48 s (4 steps) on 16 vCPUs (AMD EPYC), summing to 6.3 min.", "r²SCAN+rVV10 single point with band energies, 3 runs (40 atoms, 24 k-points): from 9 s (bands at 52 k-points) to 16 s (bands at 48 k-points) on 16 vCPUs (AMD EPYC), summing to 35 s.", "Together these used 1.8 vCPU-hours."]}}